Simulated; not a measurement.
{"formula": "Cd2TeSe", "space_group": "P-4m2", "property": "electric field gradients and quadrupole couplings", "method": {"name": "r²SCAN+rVV10", "program": "dft", "known_error": "In our tests on 74 crystals, 83 quadrupole couplings of various elements lay typically 10% from the measured ones, and within 25% four times in five, though small ones can be far off."}, "notes": ["The gradients are for atoms at rest. Vzz is the tensor's principal value of largest size.", "Spin–orbit coupling is left out, which can move the gradients at and beside Te. In our tests it moved some heavy elements' by next to nothing, and Bi's in Bi₂Se₃ by over half.", "The remaining notes are on the crystal's structure and ground state.", "Without spin–orbit coupling, a narrow gap in r²SCAN+rVV10 of a compound of Sb, Te, Hg or Tl can be too wide as well as too narrow.", "With spin–orbit coupling a gap in r²SCAN+rVV10 is usually too narrow, so it needn't be nearer the real one than the gap without."], "structure": {"cell": {"a": 4.469, "c": 6.289}, "sites": [["Cd", "2g", 0, 0.5, 0.2681], ["Te", "1a", 0, 0, 0], ["Se", "1c", 0.5, 0.5, 0.5]], "relaxed_in": "r²SCAN+rVV10", "starting_structure": "a calculated one from the Materials Project"}, "values": {"sites": {"Cd": {"Vzz_1e21_V_per_m2": -0.62, "asymmetry": 0.11, "Vzz_axis": "at right angles to c"}, "Te": {"Vzz_1e21_V_per_m2": 6.44, "asymmetry": 0.0}, "Se": {"Vzz_1e21_V_per_m2": -4.59, "asymmetry": 0.0}}}, "ground_state": {"method": "r²SCAN+rVV10", "program": "dft", "energy_above_hull_meV_per_atom": 15, "magnetic_order": "none"}, "run_times": {"this_property": ["r²SCAN+rVV10 single point with electric field gradients (4 atoms, 294 k-points): 9 s on 4 vCPUs (AMD EPYC)."]}}